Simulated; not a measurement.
{"material": "Immm Nb₃B₄(001) on P6₃/mmc Mo₂GaC(10-10)", "family": "joints between two conductors", "design": {"substrate": "Mo2GaC", "film": "Nb3B4", "fit": 1}, "method": "One abrupt interface between two stoichiometric slabs in vacuum, at 0 K, with the film strained to the substrate. Indices are on the axes of each space group's standard setting. Each crystal was relaxed beforehand in r²SCAN+rVV10 in VASP. The learned potential PET-MAD ranked its faces and endings, and with D3 chose the arrangement, and but for magnetic metals and some other magnets set the film's thinning and inner displacements and each slab's far face, which DFT holds as they are. r²SCAN+rVV10 in our DFT code (PAW, 480 eV, dipole correction) relaxed up to 6 Å on each side of the interface, and the same atoms of each slab alone, for up to three pairs of endings. The values are those of the pair with the highest work of separation less the cost of its two cuts, which is the potential's less what the bare slabs gain in DFT.", "check_against_measurements": {"summary": "The works were compared with published values for 30 pairs. The 6 pairs of solid elements, whose values rest on estimated surface energies, were 0.27 J/m² off (root mean square), but the 24 of a metal on a carbide, nitride or boride, mostly measured as liquid drops and then raised by 28% (the median by which the solid metals' calculated surface energies exceed their liquids' measured surface tensions), were 1.3 J/m² too high on average, and their differences hardly beat predicting none (1.15 against 1.26 J/m²). The work functions of 41 faces, nearly all of elements, were 0.31 eV off, and 0.11 eV too low on average. Works between other compounds, and the distance, are unchecked. About a fifth of the library was added after this comparison: most of its magnets, ordered alloys and semimetals, every crystal of over 24 atoms, and those with Pr, Nd or a noble gas.", "properties": {"work of separation": {"bar": "missed, with an error in a change of 1.18 J/m², against a bar of 0.45 and 1.44 for predicting no change", "least_change_taken_as_resolved": "1.45 J/m²"}, "contact potential": {"bar": "missed, with an error in a change of 0.41 eV, against a bar of 0.30 and 0.82 for predicting no change", "least_change_taken_as_resolved": "0.45 eV"}}}, "warnings": ["Nothing tests how far the two crystals would react in time, or whether this interface could be grown. Other faces, endings or oxygen contents can give very different values."], "caution": "Some of these results are doubtful; see the notes after them.", "substrate": {"formula": "Mo2GaC", "space_group": "P6_3/mmc", "lattice_lengths_A": [3.046, 3.046, 13.104], "face": "(10-10)", "cells_in_the_ending": 1, "outer_planes_before_relaxing": "Ga, Mo₂ at 0.9 Å, C₂ at 1.8 Å, Mo₂Ga at 2.6 Å", "on_the_relaxed_bare_face": "each element's outermost atom lies at a depth of 0.0 Å for Ga, 1.0 Å for Mo and 1.5 Å for C", "bare_work_function_eV": 4.28}, "film": {"formula": "Nb3B4", "space_group": "Immm", "lattice_lengths_A": [3.141, 3.298, 14.069], "face": "(001)", "cells_in_the_ending": 1, "outer_planes_before_relaxing": "Nb, B at 0.7 Å, B at 1.7 Å, Nb at 2.6 Å", "on_the_relaxed_bare_face": "each element's outermost atom lies at a depth of 0.0 Å for Nb and 0.7 Å for B", "note": "The lattice lengths are the unstrained crystal's, and the bare levels the strained film's.", "bare_work_function_eV": 4.23}, "fit": "4 cells of Nb₃B₄(001) on 1 of Mo₂GaC(10-10), with [100] along [1-210], in 39.9 Å² and 96 atoms; the film is strained by −0.7% and −3.0% in the plane and +1.0% along its normal", "values": {"work_of_separation_J_per_m2": 3.72, "shortest_distance_across_A": 2.23, "contact_potential_eV": -0.06}, "standard_errors": {}, "definitions": {"work_of_separation_J_per_m2": "The energy to part the interface into two relaxed slabs, with the film still strained.", "shortest_distance_across_A": "The shortest distance between an atom of the substrate and one of the film.", "contact_potential_eV": "The film's work function less the substrate's, on the bare faces that join."}, "search": ["the learned potential PET-MAD, with D3's dispersion, relaxed 32 placings, and has a work of separation of 4.11 J/m² for this one", "Mo₂GaC ends, before relaxing and in one cell of its face, in Ga, Mo₂ at 0.9 Å, C₂ at 1.8 Å, Mo₂Ga at 2.6 Å", "Nb₃B₄ ends, before relaxing and in one cell of its face, in Nb, B at 0.7 Å, B at 1.7 Å, Nb at 2.6 Å"], "other_endings": [], "bonding": "shortest distance across 2.23 Å (Nb–C, the film's atom first); contacts within 1.17 times their covalent radii and 0.7 Å of both atoms' shortest: Nb–C 5.0 per nm² at 2.23 Å, B–Mo 5.0 per nm² at 2.43 Å, Nb–Ga 5.0 per nm² at 2.70–3.29 Å, Nb–Mo 20.0 per nm² at 2.78–2.90 Å", "structure": {"cell_A": [[3.046, 0.0, 0.0], [0.0, 13.104, 0.0], [0.0, 0.0, 40.32]], "symbols": "Ga Mo Mo C C Mo Mo Ga Mo Mo Ga C C Mo Mo Ga Mo Mo Ga C C Mo Mo Ga Mo Mo Ga C C Mo Mo Ga Mo Mo Ga C C Mo Mo Ga Nb B B Nb B B Nb Nb B B Nb B B Nb Nb B B Nb B B Nb Nb B B Nb B B Nb Nb B B Nb B B Nb Nb B B Nb B B Nb Nb B B Nb B B Nb Nb B B Nb B B Nb", "substrate_atoms": 40, "positions_from_the_learned_potential_A": [[0.0, 9.83, 6.77], [1.52, 7.93, 7.88], [1.52, 11.73, 7.88], [3.05, 13.09, 8.3], [0.0, 6.57, 8.31], [1.52, 5.49, 9.29], [1.52, 1.06, 9.29], [1.52, 9.83, 9.64], [3.05, 7.68, 10.29], [0.0, 11.98, 10.29], [0.0, 3.28, 9.83], [1.52, 0.13, 11.07], [1.52, 6.42, 11.07], [3.04, 5.31, 12.01], [3.04, 1.24, 12.01], [0.0, 9.83, 12.03], [1.52, 7.73, 12.84], [1.52, 11.93, 12.84], [1.52, 3.28, 12.84], [3.05, 0.0, 13.72], [3.05, 6.55, 13.72], [1.52, 5.38, 14.6], [1.52, 1.17, 14.6], [1.52, 9.83, 14.6], [0.0, 7.81, 15.46], [0.0, 11.85, 15.45], [0.0, 3.28, 14.82], [1.52, 12.86, 16.46], [1.52, 6.79, 16.46], [3.05, 5.48, 17.16], [3.05, 1.07, 17.16], [0.0, 9.83, 17.95], [1.52, 7.65, 18.37], [1.52, 12.01, 18.38], [1.52, 3.27, 16.75], [3.04, 0.12, 19.09], [3.05, 6.43, 19.08], [1.52, 5.05, 19.64], [1.52, 1.51, 19.64], [0.0, 3.28, 18.69], [1.52, 8.2, 33.55], [0.0, 6.56, 32.82], [1.52, 6.56, 31.89], [0.0, 8.2, 30.97], [1.52, 6.56, 30.06], [0.0, 9.84, 29.11], [1.53, 8.2, 28.37], [0.0, 6.56, 26.52], [1.52, 8.21, 25.79], [3.05, 8.22, 24.84], [1.52, 9.84, 23.9], [0.0, 8.27, 23.0], [1.52, 8.27, 22.12], [0.0, 9.84, 21.14], [1.52, 4.92, 33.55], [0.0, 3.28, 32.82], [1.52, 3.28, 31.89], [0.0, 4.92, 30.97], [1.52, 3.28, 30.06], [0.0, 6.56, 29.11], [1.53, 4.92, 28.37], [0.0, 3.29, 26.52], [1.52, 4.93, 25.77], [3.05, 4.94, 24.82], [1.52, 6.61, 23.91], [3.05, 4.97, 23.0], [1.52, 4.98, 22.06], [3.05, 6.67, 21.3], [1.52, 1.65, 33.55], [0.0, 0.01, 32.82], [1.52, 0.01, 31.89], [0.0, 1.65, 30.97], [1.52, 0.01, 30.06], [0.0, 3.29, 29.11], [1.53, 1.65, 28.37], [0.0, 0.01, 26.52], [1.52, 1.64, 25.77], [0.0, 1.63, 24.82], [1.52, 3.29, 23.91], [3.05, 1.6, 23.01], [1.52, 1.59, 22.06], [3.05, 3.28, 21.36], [1.52, 11.48, 33.55], [0.0, 9.83, 32.82], [1.52, 9.84, 31.89], [0.0, 11.47, 30.97], [1.52, 9.84, 30.06], [0.0, 0.01, 29.11], [1.53, 11.48, 28.37], [0.0, 9.84, 26.52], [1.52, 11.47, 25.79], [0.0, 11.46, 24.84], [1.52, 13.07, 23.91], [0.0, 11.41, 23.0], [1.52, 11.41, 22.12], [3.04, 13.01, 21.31]], "relaxed_positions_A": [[0.0, 9.83, 6.77], [1.52, 7.93, 7.88], [1.52, 11.73, 7.88], [3.05, 13.09, 8.3], [0.0, 6.57, 8.31], [1.52, 5.49, 9.29], [1.52, 1.06, 9.29], [1.52, 9.83, 9.64], [3.05, 7.68, 10.29], [0.0, 11.98, 10.29], [0.0, 3.28, 9.83], [1.52, 0.13, 11.07], [1.52, 6.42, 11.07], [3.04, 5.31, 12.01], [3.04, 1.24, 12.01], [0.0, 9.83, 12.03], [1.52, 7.73, 12.84], [1.52, 11.93, 12.84], [1.52, 3.28, 12.84], [3.05, 0.0, 13.72], [3.05, 6.55, 13.72], [1.52, 5.38, 14.6], [1.52, 1.17, 14.6], [1.52, 9.83, 14.6], [0.0, 7.81, 15.48], [0.0, 11.85, 15.48], [0.0, 3.28, 14.82], [1.52, 12.87, 16.47], [1.52, 6.78, 16.47], [3.05, 5.5, 17.19], [3.05, 1.06, 17.19], [0.0, 9.83, 17.87], [1.52, 7.65, 18.37], [1.52, 12.01, 18.38], [1.52, 3.28, 16.76], [3.05, 0.12, 19.1], [3.05, 6.43, 19.1], [1.52, 5.04, 19.65], [1.52, 1.52, 19.65], [0.0, 3.28, 18.68], [1.52, 8.19, 33.62], [-0.0, 6.55, 32.89], [1.52, 6.55, 31.95], [-0.0, 8.19, 31.04], [1.52, 6.56, 30.13], [-0.0, 9.83, 29.17], [1.52, 8.19, 28.43], [0.0, 6.56, 26.58], [1.52, 8.2, 25.82], [3.05, 8.21, 24.87], [1.52, 9.83, 23.94], [0.0, 8.27, 23.01], [1.52, 8.27, 22.12], [0.0, 9.83, 21.16], [1.52, 4.92, 33.62], [-0.0, 3.28, 32.89], [1.52, 3.28, 31.95], [-0.0, 4.92, 31.04], [1.52, 3.28, 30.13], [-0.0, 6.56, 29.17], [1.52, 4.92, 28.43], [0.0, 3.28, 26.58], [1.52, 4.92, 25.82], [3.05, 4.93, 24.86], [1.52, 6.6, 23.95], [3.05, 4.98, 23.03], [1.52, 4.98, 22.08], [3.05, 6.66, 21.32], [1.52, 1.64, 33.62], [-0.0, 0.0, 32.89], [1.52, 0.0, 31.95], [-0.0, 1.64, 31.04], [1.52, 0.0, 30.13], [-0.0, 3.28, 29.17], [1.52, 1.64, 28.43], [0.0, 0.0, 26.58], [1.52, 1.64, 25.82], [0.0, 1.63, 24.86], [1.52, 3.28, 23.94], [3.05, 1.59, 23.03], [1.52, 1.58, 22.08], [3.05, 3.28, 21.38], [1.52, 11.47, 33.62], [-0.0, 9.83, 32.89], [1.52, 9.83, 31.95], [-0.0, 11.47, 31.04], [1.52, 9.83, 30.13], [-0.0, 0.01, 29.17], [1.52, 11.47, 28.43], [0.0, 9.83, 26.58], [1.52, 11.46, 25.82], [0.0, 11.45, 24.87], [1.52, 13.07, 23.95], [0.0, 11.4, 23.01], [1.52, 11.39, 22.12], [3.05, 13.01, 21.32]], "largest_force_eV_per_A": 0.025}, "notes_on_the_results": {"warnings": ["The joined cell has rearranged, moving an atom of Ga in Mo₂GaC by 2.1 Å, and another search could end elsewhere."]}, "run_times": ["structure search with the learned potential PET-MAD and D3 (96 atoms): 185 s on 16 vCPUs (AMD EPYC).", "r²SCAN+rVV10 relaxation of a slab in our DFT code, 3 runs (40 to 96 atoms): 47 to 168 s each on 16 vCPUs (AMD EPYC).", "r²SCAN+rVV10 single point of a slab in our DFT code, 3 runs (40 to 96 atoms): 64 to 277 s each on 16 vCPUs (AMD EPYC, Intel Xeon)."]}